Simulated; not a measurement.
{"formula": "Zn3BeS4", "space_group": "R3m", "property": "dielectric response", "method": {"name": "r²SCAN perturbation theory, at 0 K", "program": "dft", "known_error": "In our tests against measurements, in r²SCAN, electronic permittivities of main-group and closed-shell compounds were typically 4% too high (65 crystals), and static ones under 20 were 4% off (85, mostly measured at room temperature)."}, "notes": ["The indices and the reflectance, at normal incidence, hold well below the gap and above the vibrations, and the polarisability is by Clausius and Mossotti's relation. A single permittivity is a mean over directions, and the single index and the reflectance follow from the mean electronic permittivity. The principal indices are listed lowest first, and the birefringence is their spread.", "Tensors have x along a and y in the plane of a and b, and a Born tensor is that of the atom at its site's listed position, with a row for each direction of the field. An element's sites are numbered in the structure's order.", "The listed frequencies are harmonic, at Γ and transverse, with each degenerate set given once. Stability away from Γ wasn't calculated.", "The static permittivity is for a cell that keeps its shape, so it leaves out any part from a piezoelectric strain.", "The remaining notes are on the crystal's structure and ground state.", "The gap in r²SCAN is typically 20 to 30% too narrow, by our tests."], "caution": "Some of these results are doubtful; see the notes after them.", "structure": {"cell": {"a": 3.722, "c": 36.596}, "sites": [["Zn", "3a", 0, 0, 0], ["Zn", "3a", 0, 0, 0.247], ["Zn", "3a", 0, 0, 0.494], ["Be", "3a", 0, 0, 0.7466], ["S", "3a", 0, 0, 0.1837], ["S", "3a", 0, 0, 0.4303], ["S", "3a", 0, 0, 0.6895], ["S", "3a", 0, 0, 0.9367]], "relaxed_in": "r²SCAN", "starting_structure": "a calculated one from the Materials Project"}, "values": {"static_permittivity": 8.36, "electronic_permittivity": 5.3, "ionic_permittivity": 3.06, "refractive_index": 2.3, "principal_refractive_indices": [2.297, 2.297, 2.312], "birefringence": 0.015, "reflectance_below_the_gap": 0.156, "electronic_polarisability_Å3_per_formula_unit": 20.6, "static_permittivity_tensor": [[8.51, 0, 0], [0, 8.51, 0], [0, 0, 8.07]], "electronic_permittivity_tensor": [[5.28, 0, 0], [0, 5.28, 0], [0, 0, 5.35]], "born_charges_e": [{"site": "Zn1", "mean": 1.95, "tensor": [[1.9, 0, 0], [0, 1.9, 0], [0, 0, 2.03]]}, {"site": "Zn2", "mean": 1.92, "tensor": [[1.92, 0, 0], [0, 1.92, 0], [0, 0, 1.94]]}, {"site": "Zn3", "mean": 1.92, "tensor": [[1.93, 0, 0], [0, 1.93, 0], [0, 0, 1.91]]}, {"site": "Be", "mean": 1.87, "tensor": [[1.88, 0, 0], [0, 1.88, 0], [0, 0, 1.85]]}, {"site": "S1", "mean": -1.92, "tensor": [[-1.91, 0, 0], [0, -1.91, 0], [0, 0, -1.95]]}, {"site": "S2", "mean": -1.91, "tensor": [[-1.98, 0, 0], [0, -1.98, 0], [0, 0, -1.78]]}, {"site": "S3", "mean": -1.92, "tensor": [[-1.83, 0, 0], [0, -1.83, 0], [0, 0, -2.08]]}, {"site": "S4", "mean": -1.91, "tensor": [[-1.91, 0, 0], [0, -1.91, 0], [0, 0, -1.92]]}], "infrared_active_frequencies_cm-1": [61, 64, 114, 150, 170, 251, 291, 297, 306, 318, 350, 357, 392, 594], "permittivity_that_each_adds": [0.01, 0.0, 0.15, 0.0, 0.01, 0.34, 1.03, 0.01, 0.11, 0.41, 0.0, 0.0, 0.83, 0.15], "other_optical_frequencies_cm-1": [], "highest_polar_longitudinal_frequency_cm-1": 621}, "ground_state": {"method": "r²SCAN", "program": "dft", "energy_above_hull_meV_per_atom": 37, "magnetic_order": "none"}, "notes_on_the_results": {"notes": ["The k-mesh may be coarse for the vibrations. It wasn't refined further, since a small error in their forces would change the static permittivity by under 4%.", "Of the 3.06 that the ions add to the mean permittivity, 1.03 comes from the vibration at 291 cm⁻¹ (kinetic energy 69% S and 31% Zn), 0.83 from that at 392 cm⁻¹ (79% Be and 20% S) and 0.41 from that at 318 cm⁻¹ (75% S and 22% Zn). The lowest vibration that adds 0.1 or more is at 114 cm⁻¹ (67% S, 18% Zn and 15% Be), and adds 0.15. The polar vibrations' mean frequency, weighted by what each adds and taken over inverse squares, is 273 cm⁻¹. That leaves out those under 114 cm⁻¹, which together add only 0.02.", "The lowest optical vibration's kinetic energy is 70% Zn and 29% S, and the highest one's 85% Be and 14% S."]}, "run_times": {"this_property": ["r²SCAN DFPT Γ-point phonons, permittivity and Born charges with their ground state (8 atoms, 100 k-points, further k-points of its own for the field's response): 33 s on 16 vCPUs (Intel Xeon)."]}}